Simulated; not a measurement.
{"fragment": "Rh(acac)(cod)", "formula": "RhC13H19O2", "covered_by": "C2H5*, 7 in the cell, or 4.5 a nm²", "abbreviations": {"acac": "acetylacetonate, C5H7O2", "cod": "1,5-cyclooctadiene, C8H12"}, "face": "Rh(111)", "about": "Part of a network of reactions for the thermal atomic layer deposition of Rh on itself. The slab was cut from the crystal at rev-vdW-DF2's lattice (a = 3.811 Å), and is 6.6 Å thick, with its lowest 50% of atoms held. In rev-vdW-DF2's tests of this slab with Cl, CO and an adatom, a finer k-mesh than the energies' moved an energy of adsorption by up to 0.01 eV (0.6%), a wider cell (where the site was the same) by 0.04 eV (2.1%), and more held layers by 0.06 eV (3.0%), where the percentages are of those energies' mean size. The clean slab has no moment in rev-vdW-DF2, but r²SCAN+rVV10 has a magnetic state that is 3 meV an atom lower, which isn't used.", "method": "Plane-wave PAW DFT in our DFT code. rev-vdW-DF2 made the structures and vibrations, from starts that learned potentials proposed, and r²SCAN+rVV10, optB88-vdW and RPBE are single points on those structures. optB88-vdW is close kin to rev-vdW-DF2, so their agreement shows little. RPBE has no dispersion, so it binds large fragments too weakly, to the slab and to each other. A star marks what is adsorbed. Energies are electronic, with no zero-point energy unless they say so. PET-MAD ran with D3 dispersion. The slab is Rh100, with its lowest 50 atoms held, in a cell of 1.57 nm² by 30 Å, with a dipole correction. Its k-mesh is 2×2 shifted for structures and 3×3 for energies, which are extrapolated from a Gaussian smearing of 0.2 eV. Each energy had a search for lower electronic states. rev-vdW-DF2's also tested for a magnet, and the other methods have spin only where it found one. In a bond or a structure the slab's atoms are marked (s) and the layer's (l), and z is from the slab's highest atom under the layer alone. Atoms count as bonded within 1.22 times the sum of their covalent radii plus 0.1 Å, and hollows of different stacking aren't told apart. Wavenumbers are with the slab held still, so by the reduced mass the stretch of a bond to one of its atoms is too low, by up to about half where that atom is much the lighter. The layer is held still too, so the stretch of a heavy atom's bond to one of its light atoms can be several times too low. The layer's copies are spectators, and whatever the equation names is added to them. Every structure has that same count, which stay whole on the slab but are arranged anew, and its energy is taken against the layer alone, as its own search arranged it, which needn't be the lowest way. What is added can squeeze the spectators into the rest of a small cell, which can cost more than on a wide face at this coverage. Only a metal atom that is added, bare or in a complex, may bond to spectators, and not if one of its ligands is their like. Any other bond to one counts as another species, and so as another step. Whether such a layer would form, or last at a process's temperature, isn't tested here.", "the_layer_alone_in_rev-vdW-DF2": {"copies_by_their_bonds": {"C to 1 Rh": 7}}, "known_errors": ["Against 9 binding energies of H, O and small molecules on Ru, Rh and Ir, derived from measurements, the mean absolute error was 0.33 eV (29% of the mean size) in rev-vdW-DF2, 0.49 (43%) in r²SCAN+rVV10, 0.33 (29%) in optB88-vdW and 0.29 (25%) in RPBE. In rev-vdW-DF2, all of them were too strong. RPBE's error is mostly that of NH₃ and two alkanes, which it binds too weakly or not at all. In rev-vdW-DF2, 7 differences between them of over 0.2 eV (0.61 on average) were 25% off, and 100% had the right sign. So rev-vdW-DF2 missed our pass mark (0.2 eV and 25%, with differences under 50% off and 85% right in sign). Trends between faces are barely tested. No measured case had a halogen, a precursor or a large ligand, or was on Mo or a compound.", "In all 26 whole reactions that were checked against tabulated enthalpies (of metal halides, carbonyls and RuO₄), all four methods put the way from the gaseous precursor to the film too far uphill, by a mean 1.6 to 1.9 eV a molecule (47% to 57% of the mean size). Their spread doesn't show this error, and how it's shared among the steps is unknown.", "That check is of clean faces. Among spectators only two values were checked, water's binding among O on Ru and CO's barrier to burning among O on Rh (with 0.44 of a layer, against the measured 0.5), and the mean absolute error was 0.18 eV (20% of the mean size) in rev-vdW-DF2, 0.33 (37%) in r²SCAN+rVV10, 0.18 (21%) in optB88-vdW and 0.27 (30%) in RPBE. These are too few for a pass.", "A lower arrangement may exist. A fragment that is no step's reactant has seldom had such a start.", "Of 161 random states and tops on covered faces, a search twice as long from another seed found one lower by over 0.1 eV for 29 (18%), by 1.12 eV at most, and only a higher one for 25. It found one for 1 of the 2 that had none.", "In 14 random cases with no spin in the narrower cells, VASP's r²SCAN+rVV10 gave the saddles' heights over their two ends within 0.008 eV of this program's on average (1.0% of their mean size), and 0.04 eV at worst."], "search": "The learned potential PET-MAD relaxed 56 starts, and then 120 changes to the lowest. The starts brought the free molecule down onto the layer or into a hole in it, or took its poses from the clean face, so a lower form may lie behind a barrier. Some were set aside, as a spectator broke up (1 start). Another learned potential relaxed the lowest again. DFT relaxed 5 of the proposed structures.", "reaction": "Rh(acac)(cod)(g) → Rh(acac)(cod)*", "its_energy_eV": {"covered": {"rev-vdW-DF2": -0.77, "r²SCAN+rVV10": -1.02, "optB88-vdW": -1.08, "RPBE": 1.33, "range": "2.41 eV, 230% of their mean size (0.31 eV without RPBE)", "signs": "differ, but only by RPBE's"}, "clean": {"rev-vdW-DF2": -2.69, "r²SCAN+rVV10": -3.38, "optB88-vdW": -2.74, "RPBE": 0.5}}, "rise_from_the_clean_face_eV": {"rev-vdW-DF2": 1.91, "r²SCAN+rVV10": 2.35, "optB88-vdW": 1.67, "RPBE": 0.83, "range": "1.52 eV, 90% of their mean size (0.68 eV without RPBE)", "signs": "agree"}, "in_rev-vdW-DF2": {"bonded": "no bond to the slab", "bonded_on_the_clean_face": "Rh to 2 Rh; C to 1 Rh (×3); O to 1 Rh (×2)", "bonds_to_the_slab_Å": "none, and the nearest contact is 2.52 Å", "own_bonds_Å": {"C2–C6": 1.51, "Rh1–O7": 2.05, "C6–O7": 1.28, "C6–C8": 1.41, "C8–C10": 1.4, "C10–C11": 1.51, "Rh1–O15": 2.05, "C10–O15": 1.28, "Rh1–C16": 2.12, "Rh1–C18": 2.11, "C16–C18": 1.41, "C18–C20": 1.51, "C20–C23": 1.54, "Rh1–C26": 2.12, "C23–C26": 1.52, "Rh1–C28": 2.11, "C26–C28": 1.41, "C28–C30": 1.51, "C16–C33": 1.52, "C30–C33": 1.54}, "bader_charge_e": 0.01, "bader_charges_e": {"Rh1": 0.69, "C2": 0.01, "C6": 0.76, "O7": -1.1, "C8": -0.06, "C10": 0.76, "C11": 0.02, "O15": -1.1, "C16": -0.08, "C18": -0.07, "C20": 0.06, "C23": 0.05, "C26": -0.08, "C28": -0.07, "C30": 0.04, "C33": 0.04}, "work_function_eV": {"the_layer_alone": 4.4, "with_it": 4.24}, "wavenumbers_cm-1": "28 33 39 40 51 61 71 82 93 116 124 141 164 172 177 196 209 257 276 281 284 350 390 394 424 434 470 483 512 535 577 603 654 666 683 688 770 774 792 811 827 859 872 882 923 932 949 962 970 982 995 1001 1009 1014 1015 1059 1069 1133 1156 1167 1189 1197 1204 1219 1251 1277 1285 1301 1314 1343 1344 1347 1349 1390 1410 1417 1418 1419 1423 1426 1444 1455 1458 1467 1511 1536 2793 2884 2888 2908 2942 2945 2950 2956 2967 2982 3004 3008 3008 3011 3021 3026 3046 3047 3101", "to_the_nearest_spectators_Å": ["H32–H(l) 2.20", "H17–H(l) 2.21", "H4–H(l) 2.39"], "structure_Å": "Rh1 0.00 0.00 5.34; C2 2.90 3.22 5.40; H3 3.57 2.78 6.15; H4 3.36 3.05 4.42; H5 2.82 4.30 5.58; C6 1.56 2.52 5.46; O7 1.60 1.27 5.21; C8 0.41 3.27 5.79; H9 0.54 4.34 5.91; C10 -0.88 2.76 5.99; C11 -2.01 3.72 6.27; H12 -1.66 4.74 6.45; H13 -2.59 3.37 7.13; H14 -2.69 3.73 5.40; O15 -1.23 1.53 5.94; C16 0.91 -1.42 4.06; H17 1.54 -0.85 3.37; C18 1.39 -1.59 5.38; H19 2.36 -1.14 5.62; C20 0.93 -2.66 6.34; H21 1.29 -2.39 7.35; H22 1.40 -3.63 6.10; C23 -0.61 -2.80 6.38; H24 -0.91 -3.18 7.37; H25 -0.95 -3.55 5.65; C26 -1.31 -1.47 6.12; H27 -1.80 -1.01 6.98; C28 -1.75 -1.08 4.83; H29 -2.57 -0.35 4.79; C30 -1.54 -1.89 3.57; H31 -1.81 -1.26 2.70; H32 -2.24 -2.74 3.55; C33 -0.08 -2.37 3.41; H34 0.04 -3.38 3.82; H35 0.15 -2.45 2.33; H(l) -2.01 -4.60 2.39; H(l) 3.45 -1.31 2.37; H(l) 2.18 3.53 2.40"}, "notes": ["Rh(acac)(cod)* is bound differently on the clean face (Rh to 2 Rh; C to 1 Rh (×3); O to 1 Rh (×2)), so the two faces' values are of unlike states."], "run_times": ["a search for a fragment's layers with the learned potential PET-MAD (212 atoms): 8,177 s on 16 vCPUs (AMD EPYC).", "anneals by molecular dynamics, and relaxations with a learned potential, and not DFT (149 atoms): 92 s on one shared H100.", "relaxations with a learned potential, and not DFT, 2 runs (149 to 184 atoms): 2 to 3 s each on one shared H100.", "rev-vdW-DF2 relaxation of a slab in our DFT code, 9 runs (149 to 184 atoms): 174 to 2,237 s each on 16 vCPUs (AMD EPYC, Intel Xeon).", "rev-vdW-DF2 single point on a slab in our DFT code, with a search for lower electronic states, 2 runs (149 atoms): 210 to 2,530 s each on 16 vCPUs (Intel Xeon).", "a search for a fragment's poses with the learned potential PET-MAD (135 atoms): 2,110 s on 16 vCPUs (AMD EPYC).", "a search for a fragment's poses among spectators with the learned potential PET-MAD (184 atoms): 2,423 s on 16 vCPUs (Intel Xeon).", "a run of our DFT code that needed more memory, 2 runs (149 to 184 atoms): 320 to 1,149 s each on 16 vCPUs (AMD EPYC, Intel Xeon).", "rev-vdW-DF2 single point on a slab in our DFT code, with a search for lower electronic states, 2 runs (149 to 184 atoms): 550 to 596 s each on 32 vCPUs (AMD EPYC).", "r²SCAN+rVV10 single point on a slab in our DFT code, with a search for lower electronic states, 2 runs (149 to 184 atoms): 549 to 1,131 s each on 16 vCPUs (AMD EPYC, Intel Xeon).", "optB88-vdW single point on a slab in our DFT code, with a search for lower electronic states, 2 runs (149 to 184 atoms): 179 to 380 s each on 16 vCPUs (AMD EPYC, Intel Xeon).", "RPBE single point on a slab in our DFT code, with a search for lower electronic states, 2 runs (149 to 184 atoms): 197 to 511 s each on 16 vCPUs (Intel Xeon).", "rev-vdW-DF2 force constants of an adsorbate by finite differences in our DFT code, 6 runs (184 atoms): 2,476 to 5,275 s each on 16 vCPUs (Intel Xeon)."]}